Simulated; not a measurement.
{"formula": "AgAuTe2S2", "space_group": "P2/c", "property": "relaxed structure and formation energy", "method": {"name": "r²SCAN+rVV10", "program": "dft", "known_error": "On compounds with a large volume per atom in our tests, it missed measured formation enthalpies by 0.06 eV per atom and volumes by 1.7% on average. Its competing phases and elements may have used one too. Put on one zero, their energies agreed within 0.13 meV per atom in nine of ten, but about one magnetic run in fifty ended in another state."}, "notes": ["The values with spin–orbit coupling rest on a further run, with no atom moved. All the others leave it out.", "The hull is built from a list of measured and predicted phases of these elements, in the same method. Most of those were relaxed by a learned potential and then loosely by DFT, which in a few left the potential's cell as it was.", "In our tests the cohesive energies of 22 transition metals missed by 0.4 eV per atom on average, and a compound carries its elements' errors in proportion.", "The states at the Fermi level are averaged over about 0.1 eV.", "The formation energy is relative to fcc Ag, fcc Au, trigonal Te and orthorhombic S₈.", "Our list of phases has no other structure of this formula, so none was compared.", "r²SCAN+rVV10 puts Cu's and Ag's filled d levels too high, so such a compound's gap is typically 0.6 to 1.1 eV too narrow, and can close."], "structure": {"cell": {"a": 8.526, "b": 4.261, "c": 9.468, "beta": 121.79}, "sites": [["Ag", "2e", 0, 0.0339, 0.25], ["Au", "2b", 0.5, 0.5, 0], ["Te", "4g", 0.2959, 0.0977, 0.0583], ["S", "4g", 0.2274, 0.4349, 0.2292]], "relaxed_in": "r²SCAN+rVV10", "before_relaxation": {"source": "a calculated one from the Open Quantum Materials Database", "space_group": "P2/c", "cell": {"a": 8.704, "b": 4.338, "c": 9.505, "beta": 121.85}, "sites": [["Ag", "2e", 0, 0.0362, 0.25], ["Au", "2b", 0.5, 0.5, 0], ["Te", "4g", 0.2982, 0.0952, 0.0577], ["S", "4g", 0.2292, 0.4292, 0.2286]]}}, "values": {"formation_energy_eV_per_atom": -0.028, "energy_above_hull_meV_per_atom": 64, "cohesive_energy_eV_per_atom": 3.05, "band_gap_eV": 0.0, "states_at_fermi_level_per_eV_per_atom": 0.04, "unenhanced_sommerfeld_coefficient_mJ_per_K2_per_mol_of_atoms": 0.09, "density_g_per_cm3": 7.09, "volume_Å3_per_atom": 24.36, "magnetic_order": "none", "formation_energy_with_spin_orbit_eV_per_atom": -0.03, "band_gap_with_spin_orbit_eV": 0.0, "states_at_fermi_level_with_spin_orbit_per_eV_per_atom": 0.03, "dimensions_of_bonding": 3, "is_polar": false, "nearest_neighbours_Å": {"Au–S": 2.4, "Te–S": 2.45, "Ag–S": 2.67}, "neighbours": {"Ag": "4 S (2 at 2.67 and 2 at 3.27 Å) and 2 Te at 2.73 Å [AgS₄Te₂ octahedron, uneven bonds, angles 70 to 111°]", "Au": "2 S at 2.40 Å (180° apart) and 4 Te (2 at 2.70 and 2 at 3.29 Å) [AuS₂Te₂ square, angles 86 to 94°]", "Te": "1 S at 2.45 Å, 2 Au at 2.70 and 3.29 Å and 1 Ag at 2.73 Å", "S": "1 Au at 2.40 Å, 1 Te at 2.45 Å and 2 Ag at 2.67 and 3.27 Å"}, "lowest_mixture_of_other_formulas": [{"formula": "Au3Te6S4", "space_group": "P-1", "share_of_atoms": 0.722, "formation_energy_eV_per_atom": -0.086, "structure_is_by_analogy": true}, {"formula": "Ag2S", "space_group": "P2_1/c", "share_of_atoms": 0.222, "formation_energy_eV_per_atom": -0.107, "structure_is_from": "the Materials Project"}, {"formula": "AgS2", "space_group": "Pa-3", "share_of_atoms": 0.056, "formation_energy_eV_per_atom": -0.093, "structure_is_by_analogy": true}], "energy_above_that_mixture_meV_per_atom": 64}, "notes_on_the_results": {"notes": ["DFT reaches this structure both by itself and after a learned potential has taken the relaxation's first steps. No distortion of lower symmetry was looked for, except any that an order of spins or orbitals brings, so the crystal may be unstable against one.", "Through its 4 S, Ag shares edges with 2 Ag. That count leaves out Au and Te.", "No lower state came from starting with parallel spins.", "It has no gap, as the valence and conduction bands overlap, by at least 0.22 eV.", "With spin–orbit coupling it has no gap, as the valence and conduction bands overlap by at least 0.13 eV. Without it there is none, as they overlap by at least 0.22 eV. The two overlaps come from different k-points, so a change in them needn't all be the coupling's."]}, "run_times": {"relaxation_and_ground_state": ["The learned potential PET-MAD, first guess at the structure, which DFT may not use (12 atoms): 14 s on 4 vCPUs (Intel Xeon).", "r²SCAN+rVV10 single point, 2 runs (12 atoms, 32 k-points, spin-polarised): 19 s each on 4 vCPUs (AMD EPYC).", "r²SCAN+rVV10 single point, 4 runs (12 atoms): from 8 s (112 k-points, light settings) to 16 s (324 k-points) on 16 vCPUs (AMD EPYC), summing to 48 s.", "r²SCAN+rVV10 relaxation, 4 runs (12 atoms): from 12 s (72 k-points, 4 steps) to 22 s (120 k-points, 8 steps) on 16 vCPUs (AMD EPYC), summing to 62 s.", "r²SCAN+rVV10 single point with band energies, 3 runs (12 atoms, 144 k-points): from 10 s (bands at 16 k-points) to 25 s (bands at 227 k-points) on 16 vCPUs (AMD EPYC), summing to 45 s.", "r²SCAN+rVV10 single point with density of states (12 atoms, 72 k-points, 576-point k-mesh for the density of states): 12 s on 16 vCPUs (AMD EPYC).", "r²SCAN+rVV10+SOC single point with density of states (12 atoms, 72 k-points, 576-point k-mesh for the density of states): 61 s on 16 vCPUs (AMD EPYC).", "r²SCAN+rVV10+SOC single point with band energies (12 atoms, 72 k-points, bands at 14 k-points): 19 s on 16 vCPUs (AMD EPYC).", "Together these used 69 vCPU-minutes."]}}